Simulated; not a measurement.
{"formula": "BaAgScSeS2", "space_group": "Cmcm", "property": "infrared spectrum", "method": {"name": "r²SCAN, from the harmonic vibrations at Γ and the Born charges", "program": "dft", "known_error": "In our tests of r²SCAN on 200 measured infrared and Raman lines of 41 crystals, half of the frequencies were within 1.6% and nine in ten within 7%, soft ones worst, but no intensity was compared with a measurement."}, "notes": ["By symmetry, the optical modes are 5Ag + 4B1g + B2g + 5B3g, seen in Raman spectra alone; 6B1u + 6B2u + 4B3u, seen in infrared spectra alone; and 2Au, seen in neither.", "Only a few kinds of bond are examined in naming a mode's motion, so it may also stretch others.", "The lines are at their harmonic, transverse frequencies. Stability away from Γ wasn't calculated. Intensities are areas, averaged over directions and for a mole of the formula as it's written. A relative one has the largest as 100, and is null where symmetry forbids the line. Brackets give the direction of the field that is absorbed. Only the main shares of the kinetic energy are given.", "The remaining notes are on the crystal's structure and ground state.", "r²SCAN puts Cu's and Ag's filled d levels too high, so such a compound's gap is typically 0.6 to 1.1 eV too narrow, and can close."], "structure": {"cell": {"a": 4.047, "b": 13.87, "c": 10.27}, "sites": [["Ag", "4c", 0, 0.463, 0.25], ["Ba", "4c", 0, 0.7563, 0.25], ["Sc", "4a", 0, 0, 0], ["Se", "4c", 0, 0.0794, 0.25], ["S", "8f", 0, 0.3743, 0.0427]], "relaxed_in": "r²SCAN", "starting_structure": "a calculated one from the Open Quantum Materials Database"}, "values": {"infrared_active_lines": 16, "strongest_line_cm-1": 114, "its_intensity_km_per_mol": 1043, "total_intensity_km_per_mol": 2687, "highest_polar_longitudinal_frequency_cm-1": 309, "lines": [{"frequency_cm-1": 40, "symmetry": "B1u (∥ c)", "relative_intensity": 2, "raman_active": false, "kinetic_energy": "Ba 59%, Ag 15%"}, {"frequency_cm-1": 44, "symmetry": "B1g", "relative_intensity": null, "raman_active": true, "kinetic_energy": "Ag 52%, Ba 29%, Se 18%"}, {"frequency_cm-1": 46, "symmetry": "Ag", "relative_intensity": null, "raman_active": true, "kinetic_energy": "Ag 45%, Ba 34%, Se 17%"}, {"frequency_cm-1": 65, "symmetry": "B3u (∥ a)", "relative_intensity": 0, "raman_active": false, "kinetic_energy": "Ag 47%, S 28%, Sc 22%"}, {"frequency_cm-1": 67, "symmetry": "B3g", "relative_intensity": null, "raman_active": true, "kinetic_energy": "Ba 98%"}, {"frequency_cm-1": 76, "symmetry": "B3g", "relative_intensity": null, "raman_active": true, "kinetic_energy": "Ag 80%"}, {"frequency_cm-1": 80, "symmetry": "Au", "relative_intensity": null, "raman_active": false, "kinetic_energy": "Sc 82%, S 18%"}, {"frequency_cm-1": 81, "symmetry": "B1g", "relative_intensity": null, "raman_active": true, "kinetic_energy": "Ba 66%, Ag 28%"}, {"frequency_cm-1": 83, "symmetry": "B3u (∥ a)", "relative_intensity": 9, "raman_active": false, "kinetic_energy": "Ba 49%, Sc 41%"}, {"frequency_cm-1": 87, "symmetry": "B1u (∥ c)", "relative_intensity": 10, "raman_active": false, "kinetic_energy": "Se 34%, S 32%, Ag 22%"}, {"frequency_cm-1": 101, "symmetry": "B2u (∥ b)", "relative_intensity": 0, "raman_active": false, "kinetic_energy": "Ag 57%, S 22%"}, {"frequency_cm-1": 105, "symmetry": "B1u (∥ c)", "relative_intensity": 8, "raman_active": false, "kinetic_energy": "S 35%, Sc 26%, Ag 21%"}, {"frequency_cm-1": 106, "symmetry": "Au", "relative_intensity": null, "raman_active": false, "kinetic_energy": "S 82%, Sc 18%"}, {"frequency_cm-1": 106, "symmetry": "Ag", "relative_intensity": null, "raman_active": true, "kinetic_energy": "Ba 63%, Ag 33%"}, {"frequency_cm-1": 113, "symmetry": "B2u (∥ b)", "relative_intensity": 26, "raman_active": false, "kinetic_energy": "Ba 59%, S 31%"}, {"frequency_cm-1": 114, "symmetry": "B3u (∥ a)", "relative_intensity": 100, "raman_active": false, "kinetic_energy": "S 53%, Sc 26%, Ba 17%"}, {"frequency_cm-1": 136, "symmetry": "B3g", "relative_intensity": null, "raman_active": true, "kinetic_energy": "Se 86%"}, {"frequency_cm-1": 148, "symmetry": "B1u (∥ c)", "relative_intensity": 42, "raman_active": false, "kinetic_energy": "Sc 67%, Se 24%"}, {"frequency_cm-1": 150, "symmetry": "B2g", "relative_intensity": null, "raman_active": true, "kinetic_energy": "S 100%"}, {"frequency_cm-1": 150, "symmetry": "B1g", "relative_intensity": null, "raman_active": true, "kinetic_energy": "S 92%"}, {"frequency_cm-1": 175, "symmetry": "Ag", "relative_intensity": null, "raman_active": true, "kinetic_energy": "Se 75%, Ag 17%", "motion": "stretches Ag–Se"}, {"frequency_cm-1": 178, "symmetry": "B2u (∥ b)", "relative_intensity": 0, "raman_active": false, "kinetic_energy": "Se 48%, Sc 25%"}, {"frequency_cm-1": 189, "symmetry": "B1g", "relative_intensity": null, "raman_active": true, "kinetic_energy": "Se 76%, Ag 20%", "motion": "stretches Ag–Se"}, {"frequency_cm-1": 192, "symmetry": "B3u (∥ a)", "relative_intensity": 1, "raman_active": false, "kinetic_energy": "Se 76%, Ag 19%", "motion": "stretches Ag–Se"}, {"frequency_cm-1": 201, "symmetry": "B2u (∥ b)", "relative_intensity": 3, "raman_active": false, "kinetic_energy": "Sc 56%, Se 29%"}, {"frequency_cm-1": 215, "symmetry": "B1u (∥ c)", "relative_intensity": 18, "raman_active": false, "kinetic_energy": "Sc 75%, S 24%"}, {"frequency_cm-1": 221, "symmetry": "B3g", "relative_intensity": null, "raman_active": true, "kinetic_energy": "S 90%"}, {"frequency_cm-1": 232, "symmetry": "Ag", "relative_intensity": null, "raman_active": true, "kinetic_energy": "S 96%"}, {"frequency_cm-1": 246, "symmetry": "B2u (∥ b)", "relative_intensity": 24, "raman_active": false, "kinetic_energy": "Sc 71%, S 26%"}, {"frequency_cm-1": 282, "symmetry": "B1u (∥ c)", "relative_intensity": 12, "raman_active": false, "kinetic_energy": "S 79%", "motion": "stretches Ag–S"}, {"frequency_cm-1": 283, "symmetry": "Ag", "relative_intensity": null, "raman_active": true, "kinetic_energy": "S 93%", "motion": "stretches Ag–S"}, {"frequency_cm-1": 285, "symmetry": "B3g", "relative_intensity": null, "raman_active": true, "kinetic_energy": "S 86%", "motion": "stretches Ag–S"}, {"frequency_cm-1": 304, "symmetry": "B2u (∥ b)", "relative_intensity": 2, "raman_active": false, "kinetic_energy": "S 77%, Sc 19%", "motion": "stretches Ag–S"}]}, "ground_state": {"method": "r²SCAN", "program": "dft", "energy_above_hull_meV_per_atom": 94, "magnetic_order": "none"}, "notes_on_the_results": {"notes": ["The Born charges, as means over directions and each element's atoms, are 0.38 for Ag, 2.98 for Ba, 3.95 for Sc, −2.35 for Se and −2.48 for S. A line's dipole needn't follow from the mean Born charges, since their principal values run from 2.52 to 3.88 for Ba, from 2.25 to 4.88 for Sc, from −3.21 to −1.85 for Se and from −2.99 to −1.97 for S."]}, "run_times": {"this_property": ["r²SCAN DFPT Γ-point phonons, permittivity and Born charges with their ground state (12 atoms, 81 k-points, further k-points of its own for the field's response): 2.4 min on 16 vCPUs (Intel Xeon)."]}}